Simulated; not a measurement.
{"formula": "NbCrP", "space_group": "Pnma", "property": "vacancy", "of": {"defect": "Nb vacancy", "ends_as": "Cr on Nb's site beside a vacancy of Cr", "charge": 0}, "method": {"name": "r²SCAN supercell, relaxed in a fixed cell", "program": "dft", "known_error": "In 25 pure metals the vacancy's energy was 0.3 eV from the measured one on average and up to 1.1 eV off; no alloy or metallic compound was checked, and of magnetic compounds only two oxides, whose O vacancies were 0.3 and 0.9 eV too high."}, "notes": ["It is in a ferromagnetic supercell of 48 atoms that repeats every 9.4 Å.", "In the compound the chemical potential of Nb is at most its element's, and wherever it is lower, the vacancy costs less by as much.", "The remaining notes are on the crystal's structure and ground state.", "r²SCAN can give a metal moments that are too large, or that the real one lacks, and can choose the wrong order."], "structure": {"cell": {"a": 6.272, "b": 3.529, "c": 7.395}, "sites": [["Nb", "4c", 0.0303, 0.25, 0.1733], ["Cr", "4c", 0.1429, 0.25, 0.5619], ["P", "4c", 0.2693, 0.25, 0.8702]], "relaxed_in": "r²SCAN", "starting_structure": "a calculated one from the Materials Project"}, "values": {"formation_energy_with_its_atom_put_in_its_element_eV": 2.48, "the_same_with_no_atom_moved_eV": 2.94, "element_as": "bcc Nb (space group Im-3m)", "change_of_net_moment_muB": -5.0}, "ground_state": {"method": "r²SCAN", "program": "dft", "energy_above_hull_meV_per_atom": 0, "magnetic_order": "ferromagnetic"}, "notes_on_the_results": {"notes": ["Relaxing moves the nearest atoms: 5 P by 0.05 Å inwards on average; 6 Cr by up to 2.94 Å inwards. One Cr atom moves into the empty site and leaves its own, so the defect is an antisite beside a vacancy of Cr. The distances that shorten by 0.4 Å or more, to under 3.6 Å, are 2 Cr–Cr from 4.31 to 2.84 Å, 2 Cr–Cr from 4.90 to 2.85 Å, 1 Cr–Cr from 5.58 to 2.94 Å, 2 Cr–P from 5.19 to 2.61 Å, 1 Cr–P from 3.96 to 2.66 Å, 1 Cr–Nb from 6.26 to 3.39 Å and 2 more, which may include new bonds.", "A learned potential (PET-OMat) gave DFT its first guess, and found no other low minimum by pushing the atoms around this vacancy. The potential also relaxed nearby atoms of other elements into the empty site. Only its lowest result was a further starting structure for DFT, with one Cr moved in from 3.0 Å away. That led to the lowest form. A form with the site still empty could persist behind a barrier, which wasn't calculated. Such a search can miss a still lower form. Also relaxed: the same site from its first guess, 0.32 eV higher (its largest move is P's 0.07 Å)."]}, "run_times": {"this_property": ["The learned potential PET-OMat, relaxations of a supercell with a vacancy (47 atoms, 1 defect position): 23 s on 16 vCPUs (AMD EPYC).", "r²SCAN relaxation in a fixed cell (47 atoms, 3×3×3 k-mesh, spin-polarised, 5 steps): 73 s on 16 vCPUs (AMD EPYC).", "r²SCAN single point, 3 runs (spin-polarised): from 22 s (12 atoms, 864 k-points) to 5.3 min (47 atoms, 6×6×6 k-mesh) on 16 vCPUs (AMD EPYC), summing to 6.5 min.", "r²SCAN single point (12 atoms, 108 k-points, spin-polarised): 14 s on 4 vCPUs (AMD EPYC).", "r²SCAN relaxation in a fixed cell, 3 runs (3×3×3 k-mesh, spin-polarised): from 96 s (48 atoms, 4 steps) to 4.1 min (47 atoms, 5 steps) on 16 vCPUs (Intel Xeon), summing to 9.3 min.", "r²SCAN single point, 2 runs (47 atoms, 3×3×3 k-mesh, spin-polarised): 5.1 to 6.7 min each on 4 vCPUs (Intel Xeon).", "r²SCAN single point (47 atoms, 6×6×6 k-mesh, spin-polarised): 9.3 min on 16 vCPUs (Intel Xeon).", "Together these used 7.9 vCPU-hours.", "Its runs, timed or not, include those on the perfect crystal, but not any shared ones behind its element's energy.", "Besides those, the learned potential PET-OMat, relaxations with an atom of another element moved into the empty site: 5 min on 16 vCPUs (AMD EPYC), for 64 vacancies at once."]}}